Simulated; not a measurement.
{"formula": "Pb3VCl8", "space_group": "C222", "property": "magnetic ground state among collinear orders", "method": {"name": "r²SCAN+U+rVV10 (U = 1 eV on V)", "program": "dft", "known_error": "On oxides and halides with a U in our tests, it told rightly whether a magnet has a net moment or is an antiferromagnet in 158 of 184, missed measured ordered moments by 0.3 μB on average, and gave an order to 10 of 11 that really have none. Its competing phases and elements may have used any of our builds. Put on one zero, their energies agreed within 0.13 meV per atom in nine of ten, but about one magnetic run in fifty ended in another state."}, "notes": ["The moments are spins alone, and a site's is that within a sphere whose radius is about 0.4 of its atom's shortest bond.", "The values with spin–orbit coupling rest on a further run, with no atom moved and the spins started along c. All the others leave it out.", "In our tests on five chlorides and bromides, the gap in r²SCAN with a U was up to 1.5 eV too narrow.", "With spin–orbit coupling a gap in r²SCAN+U+rVV10 is usually too narrow, so it needn't be nearer the real one than the gap without."], "caution": "Some of these results are doubtful; see the notes after them.", "structure": {"cell": {"a": 7.975, "b": 11.629, "c": 8.115}, "sites": [["Pb", "2a", 0, 0, 0], ["Pb", "4k", 0.25, 0.25, 0.7426], ["V", "2d", 0, 0, 0.5], ["Cl", "4g", 0, 0.2488, 0], ["Cl", "4h", 0, 0.2155, 0.5], ["Cl", "8l", 0.2261, 0.0017, 0.719]], "relaxed_in": "r²SCAN+U+rVV10 (U = 1 eV on V)", "starting_structure": "a calculated one from the Alexandria database"}, "values": {"magnetic_order": "ferromagnetic", "kind_of_order_is_decided_in_this_method": false, "net_moment_μB_per_formula_unit": 3.0, "magnetisation_T": 0.093, "site_moments_μB": {"V": 2.51}, "with_spin_orbit": {"sizes_of_spin_moments_μB": {"V": 2.51}, "net_spin_moment_μB_per_formula_unit": 2.99}, "without_it_on_the_same_k_points": {"sizes_of_spin_moments_μB": {"V": 2.51}, "net_spin_moment_μB_per_formula_unit": 3.0}, "list_of_orders": [{"order": "spins opposed in half of the V–V pairs at 7.05 Å and all at 8.11 Å", "energy_meV_per_magnetic_atom": -0.1}, {"order": "spins opposed in all of the V–V pairs at 7.05 Å and all at 8.11 Å", "energy_meV_per_magnetic_atom": -0.1}, {"order": "spins opposed in none of the V–V pairs at 7.05 Å and all at 8.11 Å", "energy_meV_per_magnetic_atom": -0.1}, {"order": "spins opposed in half of the V–V pairs at 7.05 Å and none at 8.11 Å", "energy_meV_per_magnetic_atom": 0.0}, {"order": "parallel spins", "energy_meV_per_magnetic_atom": 0}]}, "ground_state": {"method": "r²SCAN+U+rVV10", "program": "dft", "energy_above_hull_meV_per_atom": 102}, "notes_on_the_results": {"notes": ["By their coarse meshes of k-points, the list's energies can be several meV off.", "The magnetic order is undecided, since the lowest states are too close to rank with confidence. One of them has opposed spins and no net moment, and the values are for another. The spins lie 7.1 Å or more apart and hardly couple, so they would be paramagnetic at all but the lowest temperatures.", "No state is clearly lower than this one, of those found from seven collinear starts. The list's distances and energies, per V, are from rougher runs with fewer k-points, on the structure relaxed from parallel spins. With the full k-points, and relaxed only where that promised a gain, the best other state lies 0.1 meV per V lower. That is so slight that parallel spins are shown by convention. The gap depends on the order: in r²SCAN+U+rVV10 and on the same k-points, another state, with opposed spins and no net moment, has a gap that is 0.09 eV wider. The list leaves out further states, from 0.0 up."]}}